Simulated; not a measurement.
{"formula": "Ta3GaN", "space_group": "Cmcm", "property": "optical response and colour of a metal", "method": {"name": "r²SCAN", "program": "dft", "known_error": "In our tests on 21 metals, its reflectance near 633 nm missed the measured one by 4 percentage points in the median, but by 19 to 28 in copper, TiN and AuAl₂, and in an earlier test by 38 in VN."}, "notes": ["The spectrum is that of independent particles, without local fields or spin–orbit coupling. The free electrons' damping isn't calculated, but taken as 0.1 eV. The transitions between bands are smeared by 0.1 eV, and their lifetimes, which would smooth peaks and dips, are left out.", "A reflectance is a flat surface's at normal incidence, and the colour is that of its mirror reflection in daylight. They and ε are means over polarisations. The film is free-standing and has that mean ε, and the sunlight is AM1.5G. The sphere is far smaller than the wavelength, and a value for a range is a mean over photon energy.", "The lowest plasmon is taken as the first energy at which ε₁ rises through zero with an ε₂ under 2, or under 5 if that zero is sharp. The strongest peak of energy loss can lie far higher. Over 8 eV ε₁ often grazes zero, so the plasmon can be many eV wide, and another zero could have counted. Its energy hasn't been tested against measurement."], "structure": {"cell": {"a": 3.272, "b": 10.545, "c": 8.267}, "sites": [["Ta", "4c", 0, 0.0465, 0.25], ["Ta", "8f", 0, 0.3644, 0.0505], ["Ga", "4c", 0, 0.7428, 0.25], ["N", "4a", 0, 0, 0]], "relaxed_in": "r²SCAN", "starting_structure": "a calculated one from the Alexandria database"}, "values": {"unscreened_plasma_energy_of_free_electrons_eV": 3.79, "least_unscreened_plasma_energy_over_polarisations_eV": 2.54, "polarisation_of_plasmon_and_onset": "along c", "lowest_plasmon_eV": 21.17, "interband_onset_eV": null, "reflectance_percent": {"450 nm": 52, "550 nm": 55, "633 nm": 56, "650 nm": 56}, "permittivity_at_633_nm": {"ε1": 2.8, "ε2": 26}, "interband_ε2": {"0.5 eV": 50, "0.75 eV": 40, "1 eV": 36, "1.25 eV": 30, "1.5 eV": 31, "2 eV": 26, "3 eV": 17, "5 eV": 9.0}, "colour_CIELAB": {"L*": 79, "a*": -1, "b*": 3, "C*": 3}, "sunlight_absorbed_by_an_opaque_piece_percent": 43, "daylight_through_a_10_nm_film_percent": 19, "width_of_hyperbolic_range_eV": 0.0, "absorption_of_a_small_sphere_in_water_um2_per_um3": {"400 to 700 nm": 12, "700 to 1350 nm": 4.3}, "mean_interband_ε2_from_800_to_2500_nm": 36}, "ground_state": {"method": "r²SCAN", "program": "dft", "energy_above_hull_meV_per_atom": 48, "magnetic_order": "none"}, "notes_on_the_results": {"notes": ["The free electrons' plasma energy is 3.79 eV (2.5 along a, 3.6 along b and 4.9 along c). The plasmon is given for light polarised along c, where the crystal conducts best. That polarisation's ε₁ first rises through zero at 1.05 eV, but with an ε₂ of 25 that is too damped to count as a plasmon. The lowest zero that is sharp, or has little loss, is the plasmon at 21.17 eV.", "For light polarised along c, the ε₂ of the transitions between bands is already over 1 at 0.3 eV, the lowest energy that is looked at, so no onset is given. A clear window, in which it stays under 1 just above the plasmon, is looked for only where the plasmon lies under 5 eV.", "At 633 nm, depending on the polarisation, it reflects 56% along a, 59% along b and 53% along c, a contrast of 6 points.", "The absorption of a small sphere of it in water has no strong, clear peak between 0.5 and 5 eV, but rises to 55 μm² per μm³ by 5 eV. The sphere's plasmon needs ε₁ near −3.5 and a small ε₂.", "From 3.49 eV to 4.71 eV, ε₁ is negative for one polarisation and positive for another, and that is the widest of several such stretches. But to count as hyperbolic it has to be larger in size than ε₂ in both, and no such range is 0.05 eV wide. Within that stretch it comes nearest at 4.43 eV, where ε is −1.7 + 11i along a, −1.3 + 12i along b and 2.0 + 12i along c."]}, "run_times": {"this_property": ["r²SCAN single point with independent-particle optics (10 atoms, 432 k-points, 75 empty bands): 46 min on 4 vCPUs (AMD EPYC)."]}}